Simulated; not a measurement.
{"formula": "Rb2Pb2(CO3)3", "space_group": "I2_13", "property": "relaxed structure and formation energy", "method": {"name": "r²SCAN", "program": "dft", "known_error": "On oxides and halides in our tests, it missed measured formation enthalpies by 0.07 eV per atom and volumes by 1% on average. Its competing phases and elements may have used any of our builds. Put on one zero, their energies agreed within 0.13 meV per atom in nine of ten, but about one magnetic run in fifty ended in another state."}, "notes": ["A learned potential took the relaxation's first steps, and DFT finished it. No distortion of lower symmetry was looked for, except any that an order of spins or orbitals brings, so the crystal may be unstable against one.", "The values with spin–orbit coupling rest on a further run, with no atom moved. All the others leave it out. In our tests on four compounds of Pb, formation energies lay 0.12 eV per atom below measured enthalpies on average without the coupling, and 0.03 below with it.", "The hull is built from a list of measured and predicted phases of these elements, in the same method. Most of those were relaxed by a learned potential and then loosely by DFT, which in a few left the potential's cell as it was.", "Without spin–orbit coupling, which lowers free atoms of Tl, Pb, Bi and Po, the cohesive energy is too high.", "A label such as O1 counts that element's sites, in the structure's order.", "The formation energy is relative to bcc Rb, fcc Pb, graphite and O₂ molecules.", "Our list of phases has no other structure of this formula, so none was compared.", "The gap in r²SCAN is typically 20 to 30% too narrow, by our tests.", "With spin–orbit coupling a gap in r²SCAN is usually too narrow, so it needn't be nearer the real one than the gap without."], "structure": {"cell": {"a": 9.911}, "sites": [["Rb", "8a", 0.3169, 0.3169, 0.3169], ["Pb", "8a", 0.0432, 0.0432, 0.0432], ["C", "12b", 0.3361, 0, 0.25], ["O", "12b", 0.466, 0, 0.25], ["O", "24c", 0.0275, 0.3598, 0.272]], "relaxed_in": "r²SCAN", "before_relaxation": {"source": "a guess, made by putting other elements into another crystal's structure, and relaxing or resizing it with learned potentials", "space_group": "I2_13", "cell": {"a": 9.931}, "sites": [["Rb", "8a", 0.3158, 0.3158, 0.3158], ["Pb", "8a", 0.0432, 0.0432, 0.0432], ["C", "12b", 0.339, 0, 0.25], ["O", "12b", 0.4685, 0, 0.25], ["O", "24c", 0.0244, 0.3603, 0.2747]]}}, "values": {"formation_energy_eV_per_atom": -1.651, "energy_above_hull_meV_per_atom": 0, "cohesive_energy_eV_per_atom": 5.12, "band_gap_eV": 4.03, "gap_is_direct": false, "least_direct_gap_eV": 4.07, "density_g_per_cm3": 5.22, "volume_Å3_per_atom": 15.21, "magnetic_order": "none", "formation_energy_with_spin_orbit_eV_per_atom": -1.606, "band_gap_with_spin_orbit_eV": 3.64, "least_direct_gap_with_spin_orbit_eV": 3.69, "dimensions_of_bonding": 3, "is_polar": false, "nearest_neighbours_Å": {"C–O": 1.29, "Pb–O": 2.56, "Rb–O": 2.89}, "neighbours": {"Rb": "6 O (3 at 2.89 and 3 at 2.93 Å) [RbO₆ trigonal prism; 3 more O at 3.53 Å]", "Pb": "9 O (3 at 2.56, 3 at 2.67 and 3 at 2.94 Å)", "C": "3 O at 1.29 Å", "O1": "1 C at 1.29 Å, 2 Rb at 2.89 Å and 2 Pb at 2.94 Å", "O2": "1 C at 1.29 Å, 2 Pb at 2.56 and 2.67 Å and 1 Rb at 2.93 Å"}, "shortest_distances_of_other_pairs_Å": {"Pb–C": 3.17, "Rb–C": 3.22, "Rb–Rb": 3.86, "Rb–Pb": 3.88}, "lowest_mixture_of_other_formulas": [{"formula": "PbCO3", "space_group": "Pnma", "share_of_atoms": 0.625, "formation_energy_eV_per_atom": -1.494, "structure_is_from": "the Materials Project"}, {"formula": "Rb2CO3", "space_group": "P2_1/c", "share_of_atoms": 0.375, "formation_energy_eV_per_atom": -1.885, "structure_is_from": "the Materials Project"}], "energy_above_that_mixture_meV_per_atom": -10}, "notes_on_the_results": {"notes": ["Through its 9 O, Pb shares edges with 3 Pb and 3 C, and corners with 3 Pb and 3 C. Through its 3 O, C shares edges with 2 Pb, and corners with 2 Pb. That count leaves out Rb.", "The relaxed crystal is itself among the listed phases, one built by analogy with a form of Rb₂Sr₂C₃O₉.", "No moments survive from a start with parallel spins.", "The band gap is indirect, from H to a point near k = (0.86, 0.12, 0.13). At their nearest, the two edges' k-points lie 0.15 Å⁻¹ apart. The least direct gap lies at a point near k = (0.91, 0.09, 0.09). Here k is in the reciprocal axes of the conventional cell."]}, "run_times": {"relaxation_and_ground_state": ["The learned potential PET-MAD, first guess at the structure, which DFT may not use (32 atoms): 15 s on 4 vCPUs (AMD EPYC).", "r²SCAN single point, 2 runs (32 atoms, 3×3×3 k-mesh): 19 s and 35 s (spin-polarised) on 4 vCPUs (Intel Xeon).", "r²SCAN single point (32 atoms, 5×5×5 k-mesh): 6 s on 16 vCPUs (AMD EPYC).", "r²SCAN relaxation (32 atoms, 3×3×3 k-mesh, 6 steps): 15 s on 16 vCPUs (Intel Xeon).", "r²SCAN single point with band energies, 3 runs (32 atoms, 3×3×3 k-mesh): from 13 s (bands at 20 k-points) to 21 s (bands at 19 k-points) on 16 vCPUs (Intel Xeon), summing to 54 s.", "r²SCAN+SOC single point with band energies, 2 runs (32 atoms, 3×3×3 k-mesh): 31 s (bands at 10 k-points) and 40 s (with a search for the band edges over many further k-points) on 16 vCPUs (Intel Xeon).", "Together these used 44 vCPU-minutes."]}}